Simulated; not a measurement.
{"material": "amorphous Si₀.₇Hf₀.₃O₁.₇₁N₀.₁₉ on Si", "family": "amorphous insulators on silicon, germanium and other cubic channels", "design": {"channel": "Si", "host": "Si", "guest": "Hf", "share": 0.3, "nitrogen": 0.1}, "what": "one cell of amorphous Si₀.₇Hf₀.₃O₁.₇₁N₀.₁₉", "formula": "Hf12N8O68Si28", "method": "Quenched from the melt with the learned potential PET-MAD, which also gave the vibrations, and relaxed with its cell in r²SCAN (our DFT code). The gap with vibrations is from one snapshot, so its difference from the gap at rest is noisy. A gap is at Γ. It passes over one filled level for every 20 anions, and up to as many empty ones that are spread over fewer than ten atoms. The optical permittivity is from r²SCAN in VASP.", "check_against_measurements": {"summary": "This method failed its check, against internal photoemission from one group on 12 channels and photoemission from seven groups on silicon. Between channels, a change in the insulator's conduction edge over the channel's valence edge was 0.68 eV off (root mean square), where 0.5 was allowed and predicting no change gives 0.70. A change of insulator was 0.69 eV off for electrons, against 0.64, and 0.87 for holes, against 0.92. Without silica, both were about twice as far off as predicting no change. Against internal photoemission, the conduction edges of insulators other than silica lay 0.5 eV too low on silicon, on average, and 0.5 eV too high on germanium. Barriers for holes were 0.7 eV too high on average, and Al₂O₃'s and HfO₂'s on silicon 0.9 to 2.3 eV too high. Nine of the alloy channels weren't compared, SiGe among them. The channel's gap, which the barrier for electrons subtracts, is unchecked, as are the density, the permittivity and the bonds.", "properties": {}}, "caveats": ["By our own rule, a cell is partly crystallised if its cations' strongest Bragg peak is over half a perfect crystal's. Glassy ones have 0.15 to 0.4 of it, and some lie between.", "The hybrid's gaps of these glasses can miss those of real films by about 2 eV either way. Silica's is 9.9 eV against a measured 8.9 (Afanas'ev and Stesmans, 2000)."], "quench_ps": 14.1, "partly_crystallised": false, "density_g_cm3": 3.812, "optical_permittivity_zz": 2.686, "gap_ev": {"r2scan": 4.738, "hse06": 5.739, "dielectric_dependent_pbe0": 7.621, "dielectric_dependent_pbe0_with_vibrations": 7.289}, "cations": {"Hf": {"anions_around": 5.25, "median_bond_angstrom": 2.016}, "Si": {"anions_around": 4.0, "median_bond_angstrom": 1.63}}, "largest_force_left_ev_angstrom": 0.055, "structure_from_learned_potential": {"lattice_angstrom": [[12.16, 0.0, 0.0], [0.0, 12.16, 0.0], [0.0, 0.0, 12.16]], "sites_fractional": [["N", 0.4832, 0.3821, 0.3044], ["O", 0.2957, 0.8703, 0.6017], ["O", 0.9402, 0.6998, 0.6237], ["O", 0.2441, 0.0651, 0.6908], ["Si", 0.2314, 0.8079, 0.5028], ["Si", 0.7621, 0.7826, 0.1279], ["Hf", 0.9979, 0.2239, 0.4613], ["Si", 0.0213, 0.4819, 0.2277], ["O", 0.5368, 0.8, 0.8555], ["O", 0.0368, 0.8944, 0.809], ["O", 0.1274, 0.4935, 0.3072], ["Si", 0.6339, 0.1196, 0.9075], ["O", 0.7577, 0.7887, 0.6244], ["O", 0.99, 0.4463, 0.75], ["Hf", 0.8604, 0.1479, 0.7057], ["Si", 0.9403, 0.9836, 0.0882], ["Hf", 0.6624, 0.2985, 0.6925], ["O", 0.1317, 0.2941, 0.4083], ["O", 0.1992, 0.5161, 0.7481], ["Hf", 0.8469, 0.2406, 0.2142], ["O", 0.599, 0.3426, 0.5559], ["Si", 0.8981, 0.4043, 0.8338], ["O", 0.662, 0.8134, 0.0428], ["Si", 0.5308, 0.9186, 0.8006], ["O", 0.3754, 0.04, 0.3631], ["O", 0.5686, 0.4944, 0.0731], ["Si", 0.3952, 0.3419, 0.2127], ["O", 0.7895, 0.1005, 0.3751], ["O", 0.3639, 0.4191, 0.8773], ["O", 0.9182, 0.5262, 0.2946], ["O", 0.7049, 0.9615, 0.5009], ["O", 0.3883, 0.4359, 0.6471], ["O", 0.152, 0.0517, 0.9107], ["Si", 0.1149, 0.4146, 0.7212], ["O", 0.1522, 0.297, 0.7742], ["O", 0.4838, 0.6929, 0.0314], ["N", 0.8565, 0.8845, 0.1292], ["O", 0.0713, 0.96, 0.1017], ["O", 0.9682, 0.3471, 0.937], ["Si", 0.4409, 0.1075, 0.4576], ["Si", 0.2851, 0.9532, 0.3161], ["Si", 0.2026, 0.3931, 0.3597], ["O", 0.5512, 0.3735, 0.7762], ["Si", 0.9591, 0.4023, 0.0574], ["N", 0.7851, 0.6453, 0.1276], ["O", 0.9329, 0.0193, 0.9584], ["O", 0.6655, 0.5186, 0.2921], ["N", 0.6641, 0.63, 0.9126], ["Si", 0.5343, 0.5151, 0.3154], ["O", 0.828, 0.9694, 0.6861], ["Si", 0.4713, 0.5807, 0.0995], ["Si", 0.6377, 0.1124, 0.1446], ["Si", 0.6974, 0.0953, 0.4698], ["O", 0.3519, 0.5248, 0.0687], ["O", 0.8954, 0.2882, 0.3558], ["O", 0.5042, 0.1231, 0.1212], ["O", 0.7391, 0.7904, 0.2705], ["O", 0.8186, 0.3166, 0.7647], ["Si", 0.7724, 0.616, 0.8282], ["Hf", 0.8051, 0.9492, 0.2834], ["O", 0.407, 0.9505, 0.7669], ["Si", 0.165, 0.3029, 0.1405], ["O", 0.7619, 0.5892, 0.6931], ["Si", 0.0304, 0.0136, 0.8667], ["O", 0.2928, 0.838, 0.3859], ["O", 0.9014, 0.0869, 0.173], ["O", 0.0229, 0.0665, 0.481], ["O", 0.3778, 0.2446, 0.7564], ["Si", 0.0573, 0.956, 0.4154], ["O", 0.4721, 0.6004, 0.2318], ["N", 0.4089, 0.3144, 0.0773], ["O", 0.938, 0.2427, 0.6062], ["Si", 0.7179, 0.9149, 0.6236], ["Hf", 0.786, 0.621, 0.3036], ["O", 0.7003, 0.1127, 0.0221], ["O", 0.5725, 0.1171, 0.4314], ["Hf", 0.2441, 0.1701, 0.8111], ["O", 0.5344, 0.2077, 0.9258], ["N", 0.8255, 0.5031, 0.8925], ["O", 0.5071, 0.5361, 0.4432], ["O", 0.3004, 0.9503, 0.1838], ["Si", 0.813, 0.6656, 0.5938], ["Hf", 0.9183, 0.8211, 0.728], ["Si", 0.4185, 0.3705, 0.7648], ["Hf", 0.7258, 0.5222, 0.0377], ["Hf", 0.4577, 0.3815, 0.4851], ["Si", 0.3306, 0.4104, 0.0046], ["O", 0.6999, 0.1554, 0.797], ["O", 0.3339, 0.1305, 0.9715], ["O", 0.1077, 0.8607, 0.4968], ["O", 0.2312, 0.6791, 0.5331], ["Hf", 0.2118, 0.0323, 0.0746], ["O", 0.4277, 0.0406, 0.5723], ["O", 0.8472, 0.7302, 0.8342], ["Si", 0.4444, 0.1902, 0.0223], ["O", 0.6881, 0.2224, 0.2017], ["N", 0.0294, 0.3406, 0.1689], ["O", 0.7895, 0.6355, 0.4703], ["O", 0.1585, 0.9947, 0.3351], ["O", 0.8314, 0.3811, 0.101], ["Hf", 0.2503, 0.5289, 0.5924], ["O", 0.127, 0.4216, 0.5873], ["O", 0.7269, 0.1604, 0.5862], ["O", 0.2043, 0.3658, 0.0254], ["O", 0.0059, 0.5243, 0.0966], ["Si", 0.5895, 0.7354, 0.9597], ["O", 0.3948, 0.2301, 0.4685], ["O", 0.6641, 0.0054, 0.2138], ["Si", 0.3415, 0.982, 0.6544], ["O", 0.9487, 0.9109, 0.3562], ["O", 0.291, 0.4448, 0.4452], ["O", 0.577, 0.0022, 0.8908], ["O", 0.996, 0.106, 0.7782], ["O", 0.6073, 0.9275, 0.6918], ["O", 0.1689, 0.1723, 0.1311], ["N", 0.261, 0.3401, 0.2411]]}, "structure_after_r2scan": {"lattice_angstrom": [[12.498, -0.147, -0.295], [-0.147, 11.988, 0.397], [-0.295, 0.397, 12.025]], "sites_fractional": [["N", 0.4905, 0.3824, 0.3055], ["O", 0.2822, 0.8679, 0.6278], ["O", 0.9129, 0.6899, 0.6194], ["O", 0.2634, 0.0687, 0.7055], ["Si", 0.217, 0.8217, 0.5202], ["Si", 0.7709, 0.7649, 0.1423], ["Hf", 0.0147, 0.2599, 0.4759], ["Si", 0.0434, 0.4877, 0.2272], ["O", 0.57, 0.8066, 0.8548], ["O", 0.0227, 0.9011, 0.8164], ["O", 0.1584, 0.5104, 0.2918], ["Si", 0.6197, 0.1329, 0.8802], ["O", 0.7086, 0.7371, 0.5687], ["O", 0.9994, 0.4626, 0.7616], ["Hf", 0.8282, 0.1861, 0.6898], ["Si", 0.9296, 0.982, 0.0938], ["Hf", 0.6672, 0.3899, 0.7356], ["O", 0.1489, 0.3081, 0.4041], ["O", 0.2027, 0.4972, 0.7337], ["Hf", 0.8292, 0.2186, 0.2318], ["O", 0.6037, 0.3636, 0.5956], ["Si", 0.913, 0.4101, 0.8463], ["O", 0.6665, 0.7927, 0.0581], ["Si", 0.5533, 0.9142, 0.7724], ["O", 0.3579, 0.0708, 0.3612], ["O", 0.5852, 0.4769, 0.0759], ["Si", 0.4063, 0.3563, 0.2007], ["O", 0.7717, 0.1043, 0.3581], ["O", 0.3646, 0.4713, 0.8857], ["O", 0.9527, 0.5225, 0.3072], ["O", 0.6998, 0.9378, 0.4642], ["O", 0.3895, 0.4636, 0.6455], ["O", 0.1191, 0.0727, 0.9041], ["Si", 0.1029, 0.4101, 0.7114], ["O", 0.1238, 0.2821, 0.7564], ["O", 0.4922, 0.6736, 0.013], ["N", 0.8556, 0.8754, 0.1435], ["O", 0.0575, 0.9644, 0.1108], ["O", 0.9794, 0.3446, 0.9516], ["Si", 0.4402, 0.1132, 0.4589], ["Si", 0.2673, 0.9778, 0.3271], ["Si", 0.2253, 0.4007, 0.3482], ["O", 0.5349, 0.412, 0.8047], ["Si", 0.9676, 0.3971, 0.0709], ["N", 0.7996, 0.6291, 0.1388], ["O", 0.9159, 0.0185, 0.961], ["O", 0.696, 0.4798, 0.2894], ["N", 0.6754, 0.6195, 0.9209], ["Si", 0.5701, 0.4993, 0.3129], ["O", 0.8105, 0.9081, 0.6558], ["Si", 0.4997, 0.5685, 0.1016], ["Si", 0.6303, 0.1016, 0.1277], ["Si", 0.6884, 0.0784, 0.4563], ["O", 0.3824, 0.4954, 0.1057], ["O", 0.9108, 0.2838, 0.3543], ["O", 0.4987, 0.1006, 0.1104], ["O", 0.7564, 0.7626, 0.2866], ["O", 0.8307, 0.3349, 0.7723], ["Si", 0.7773, 0.6107, 0.8393], ["Hf", 0.7983, 0.9366, 0.2914], ["O", 0.4275, 0.941, 0.7675], ["Si", 0.1771, 0.3096, 0.1415], ["O", 0.7489, 0.564, 0.7058], ["Si", 0.0004, 0.0219, 0.8623], ["O", 0.2783, 0.8627, 0.4077], ["O", 0.89, 0.083, 0.1723], ["O", 0.0312, 0.0964, 0.4965], ["O", 0.347, 0.2891, 0.786], ["Si", 0.0511, 0.9847, 0.4322], ["O", 0.5251, 0.6027, 0.2274], ["N", 0.4102, 0.3013, 0.0684], ["O", 0.9168, 0.276, 0.596], ["Si", 0.7024, 0.868, 0.5868], ["Hf", 0.8107, 0.5907, 0.3156], ["O", 0.6792, 0.1101, 0.0015], ["O", 0.5641, 0.1033, 0.4243], ["Hf", 0.2337, 0.1739, 0.8134], ["O", 0.503, 0.1798, 0.9043], ["N", 0.8352, 0.4979, 0.9061], ["O", 0.5514, 0.53, 0.4387], ["O", 0.278, 0.9621, 0.196], ["Si", 0.7949, 0.6372, 0.5894], ["Hf", 0.9252, 0.8151, 0.7184], ["Si", 0.4067, 0.4096, 0.7772], ["Hf", 0.7407, 0.5052, 0.0539], ["Hf", 0.4689, 0.3958, 0.4968], ["Si", 0.3382, 0.4117, 0.0037], ["O", 0.6759, 0.2203, 0.7903], ["O", 0.3162, 0.1203, 0.9705], ["O", 0.0984, 0.8792, 0.5164], ["O", 0.2134, 0.6863, 0.5375], ["Hf", 0.1923, 0.0366, 0.0731], ["O", 0.4185, 0.0316, 0.568], ["O", 0.8461, 0.7259, 0.8253], ["Si", 0.4326, 0.175, 0.015], ["O", 0.6765, 0.216, 0.18], ["N", 0.0548, 0.3499, 0.1779], ["O", 0.7969, 0.5693, 0.4819], ["O", 0.1461, 0.0183, 0.3464], ["O", 0.8454, 0.3666, 0.1136], ["Hf", 0.2396, 0.5279, 0.5774], ["O", 0.1044, 0.4226, 0.5734], ["O", 0.7289, 0.1251, 0.5728], ["O", 0.2132, 0.3784, 0.0219], ["O", 0.0026, 0.5286, 0.0964], ["Si", 0.6039, 0.7253, 0.9603], ["O", 0.4199, 0.239, 0.4885], ["O", 0.6676, 0.9929, 0.2015], ["Si", 0.3455, 0.9791, 0.6649], ["O", 0.9403, 0.9395, 0.3764], ["O", 0.3067, 0.4534, 0.4438], ["O", 0.6201, 0.0181, 0.8188], ["O", 0.9415, 0.098, 0.7636], ["O", 0.5964, 0.8918, 0.6511], ["O", 0.169, 0.179, 0.1242], ["N", 0.2782, 0.3401, 0.2391]]}, "run_times": ["r²SCAN and HSE06 on the channel's crystal in our DFT code (8 atoms): 26 s on 16 vCPUs (Intel Xeon).", "melt, quench and vibrations of the glass with PET-MAD, 6 runs (116 atoms): 943 to 2,788 s each on 4 vCPUs (AMD EPYC, Intel Xeon).", "r²SCAN relaxation of the glass in our DFT code, 6 runs (116 atoms): 164 to 532 s each on 16 vCPUs (AMD EPYC, Intel Xeon).", "levels of the glass in our DFT code, once with HSE06 and twice with dielectric-dependent PBE0, 6 runs (116 atoms): 365 to 622 s each on 16 vCPUs (AMD EPYC, Intel Xeon).", "melt and quench of the insulator on the channel with PET-MAD, 10 runs (228 atoms): 996 to 1,320 s each on 16 vCPUs (AMD EPYC).", "r²SCAN relaxation of the stack in our DFT code, 10 runs (228 atoms): 113 to 448 s each on 16 vCPUs (Intel Xeon)."]}